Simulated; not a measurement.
{"material": "amorphous SiO₂/largely crystalline HfO₂ with an oxide layer of 50% Al and 50% Y", "family": "dipole layers between amorphous silica and largely crystalline hafnia", "design": {"dopant": "Y", "codopant": "Al", "share": 50}, "added_cations_1e14_per_cm2": {"Al": 3.63, "Y": 3.63}, "method": "Learned potentials made this structure. NEP89 quenched the two films, and PET-MAD relaxed them, and then, with every mass set to 25 u, melted the middle of the stack at 5000 K, held it at 3200 K for 4.5 ps, cooled it to 1400 K in 9 ps and then to 100 K, and relaxed it. r²SCAN at 500 eV (PAW, Γ point, dipole correction) then relaxed it for up to 12 steps, towards 0.12 eV/Å. Atoms tagged 0 stayed where the potentials put them, and those tagged 2 moved as one body. The undoped stacks' and crystalline oxides' values were calculated beforehand in the DFT code, with the same PAW files. A threshold shift is the vacuum step of a blank, which is the same stack with a layer of HfO₂, less this stack's.", "check_against_measurements": "This method missed its check: for six elements, differences between mean shifts were 0.32 V off, where 0.25 was allowed and predicting no change gives 0.44. That supports a large change's direction, and not its size. The other quantities are unchecked. Measured with Al alone, in other stacks: +40 mV for each 10¹⁴/cm² (Suarez-Segovia et al., IEEE Electron Device Letters), and +0.12 V for 0.56 nm of its oxide (Zheng et al., IEEE Transactions on Electron Devices, 2022). Measured with Y alone, in other stacks: −0.14 V for 0.1 nm of its oxide, and −0.22 V for 0.7 nm (Zheng et al., IEEE Transactions on Electron Devices, 2022).", "limits": "There is no silicon channel, gate metal or fixed charge, and the layer was put at the interface by hand. The potentials have no explicit long-range electrostatics. PET-MAD's energies favour large dipoles more than r²SCAN's do, so it probably exaggerates differences between layers. The slab's free faces can set its gap. The melt's height is fixed by an assumed volume for each oxide, which the added thickness mostly repeats.", "note": "This is one small glass. Its step scatters from glass to glass by 0.6 to 1.2 V, depending on the layer, so only the mean of many is a prediction. A state's shares are as the DFT code divides it among the atoms, and another division would give other shares.", "zero_of_the_shifts": "The blank only adds HfO₂ to HfO₂, which should shift nothing, yet its vacuum step lies 0.26 ± 0.05 V from that of the stack with no layer, for an unknown cause. So the zero of these shifts is unsure by about that much, and those from the blank were mostly more negative than the measured ones. This layer's mean shift is negative from the blank and positive from the stack with no layer, so the calculation doesn't show which way it moves a threshold.", "threshold_shift_of_all_cells_V": {"mean": -0.181, "standard_error": 0.07, "cells": 128, "mean_from_the_stack_with_no_layer": 0.084}, "r2SCAN": {"vacuum_step_hafnia_less_silica_eV": -1.931, "slab_gap_eV": 3.84, "highest_filled_state_shares": {"Si": 0.02, "O": 0.95, "Hf": 0.01, "Al": 0.01, "Y": 0.01}, "lowest_empty_state_shares": {"Si": 0.0, "O": 0.39, "Hf": 0.61, "Al": 0.0, "Y": 0.0}, "threshold_shift_V": 0.387, "largest_force_left_eV_per_angstrom": 0.062, "dopants": {"Al": {"effective_coordination_number": 3.92, "oxygen_bond_angstrom": 1.773, "share_of_its_oxygens_on_Si": 0.31, "share_of_its_oxygens_on_Hf": 0.38}, "Y": {"effective_coordination_number": 4.48, "oxygen_bond_angstrom": 2.217, "share_of_its_oxygens_on_Si": 0.29, "share_of_its_oxygens_on_Hf": 0.36}}, "Si_O_Si_bridges": 45, "oxygens_on_one_Si": 6, "O_O_bonds": 0}, "structure_from_the_learned_potentials": {"cell_angstrom": [10.5, 10.5, 29.0], "elements": "Si O Si Si Si O O O O Si O O Si O O O O O Si O O Si O O Si Si O Si O Si O O O O Si O O Si O Si O O O Si Si O Si Si Si O Si O O O Si O O O O O O O O Si O O O O O Si O O Hf O Hf O O O O O O Hf O O O Hf Hf O Hf O O Hf Hf Hf O O Hf O Hf O O Hf Hf Hf O Hf O O O Hf O O Hf Hf Hf O O O O O O Hf O O Hf O O O O O O O O O O Hf O O Hf Hf O O O O O Al O Y O O O O O Y Al Y O Al Al O O O O Y", "tags": "00001001110001000001110011011001110110111000011011000011100110111100100022121212221221212222211121112112212222112212212112211122222111111211111111111111111111111111", "positions_angstrom": [[8.664, 9.329, 6.392], [10.185, 8.838, 6.331], [7.684, 6.596, 6.245], [7.259, 2.282, 8.671], [7.897, 8.588, 11.77], [2.057, 10.131, 6.313], [5.978, 1.662, 7.877], [2.538, 5.855, 11.543], [4.991, 5.154, 10.593], [2.762, 2.366, 9.264], [9.453, 3.037, 5.398], [3.985, 9.291, 7.788], [4.941, 5.082, 6.418], [10.082, 10.081, 9.731], [10.035, 4.465, 7.647], [1.264, 8.725, 8.376], [8.048, 9.364, 7.912], [1.68, 3.224, 8.444], [7.469, 8.053, 8.711], [5.592, 0.933, 12.312], [3.7, 7.39, 9.9], [2.326, 9.712, 12.365], [6.226, 5.941, 5.902], [8.746, 0.332, 5.781], [5.228, 4.284, 9.293], [4.066, 6.364, 11.144], [8.416, 2.32, 7.555], [9.172, 0.566, 10.658], [4.184, 3.077, 9.369], [5.539, 1.998, 6.331], [4.389, 0.881, 6.061], [0.363, 6.047, 12.68], [0.465, 7.581, 10.563], [7.971, 1.351, 9.864], [3.386, 0.126, 7.102], [2.176, 2.271, 10.776], [0.525, 5.025, 10.096], [2.026, 5.938, 6.265], [8.653, 10.051, 11.84], [5.238, 9.955, 11.799], [6.748, 3.691, 9.265], [6.88, 1.986, 5.408], [7.811, 8.13, 5.643], [4.512, 8.522, 9.089], [0.859, 4.606, 8.561], [10.188, 1.614, 11.372], [1.164, 1.922, 11.987], [1.22, 8.806, 6.755], [0.969, 6.174, 11.174], [4.018, 3.892, 14.023], [9.922, 4.499, 6.018], [8.8, 5.603, 5.623], [1.813, 5.718, 7.866], [5.887, 7.891, 8.57], [9.603, 6.64, 13.636], [0.924, 2.924, 13.265], [6.423, 8.934, 12.283], [4.932, 5.23, 8.021], [3.539, 5.602, 5.8], [1.975, 9.649, 10.768], [1.896, 0.723, 12.799], [0.9, 5.006, 5.502], [4.955, 9.684, 10.202], [0.798, 9.011, 9.87], [7.938, 8.07, 10.235], [8.523, 7.399, 12.66], [4.967, 3.49, 6.107], [1.839, 7.519, 6.012], [3.893, 9.505, 12.596], [8.409, 1.913, 5.984], [7.998, 6.759, 7.859], [3.024, 1.074, 8.346], [5.963, 5.283, 22.076], [7.075, 3.533, 21.786], [4.408, 10.371, 19.521], [9.796, 0.031, 21.588], [5.632, 10.429, 17.944], [7.406, 1.784, 23.6], [10.062, 7.691, 14.741], [4.597, 1.781, 23.552], [9.795, 3.526, 21.584], [3.299, 0.03, 23.175], [3.215, 5.463, 19.443], [1.827, 0.03, 21.783], [7.077, 0.036, 21.786], [1.777, 8.907, 18.276], [0.712, 1.78, 22.065], [5.743, 8.776, 19.926], [0.713, 8.781, 22.068], [2.155, 8.782, 23.598], [2.154, 1.783, 23.591], [8.551, 3.531, 23.173], [0.713, 5.279, 22.066], [9.401, 3.451, 19.44], [8.531, 8.617, 19.06], [1.488, 2.189, 15.918], [5.964, 8.785, 22.074], [5.725, 5.281, 19.9], [9.757, 7.048, 19.526], [6.056, 7.02, 17.94], [4.547, 0.034, 21.592], [4.496, 7.101, 19.382], [1.58, 5.05, 18.266], [8.55, 0.033, 23.175], [7.408, 5.282, 23.602], [1.423, 1.77, 17.83], [9.849, 1.782, 23.544], [4.598, 5.282, 23.551], [1.825, 7.031, 21.784], [5.961, 1.784, 22.075], [0.375, 5.186, 19.986], [8.203, 0.283, 17.657], [3.3, 7.03, 23.176], [3.297, 3.531, 23.175], [9.498, 0.075, 19.384], [9.794, 7.03, 21.584], [4.597, 8.78, 23.548], [1.75, 8.625, 16.137], [2.154, 5.28, 23.597], [0.346, 1.758, 19.824], [5.355, 1.798, 19.808], [8.553, 7.031, 23.176], [7.407, 8.787, 23.602], [0.352, 10.464, 17.87], [4.374, 3.712, 19.51], [2.842, 0.322, 18.329], [4.546, 7.031, 21.591], [9.849, 5.279, 23.541], [4.546, 3.531, 21.593], [1.826, 3.532, 21.78], [9.849, 8.776, 23.544], [8.04, 3.371, 17.892], [0.429, 8.89, 19.955], [0.737, 7.026, 18.216], [2.719, 3.18, 18.527], [6.746, 1.787, 17.977], [0.228, 3.544, 17.945], [7.075, 7.034, 21.791], [6.89, 5.101, 17.855], [6.942, 8.884, 17.786], [3.187, 8.723, 19.788], [8.248, 1.706, 19.714], [7.06, 5.076, 15.908], [1.816, 5.493, 16.328], [3.39, 7.504, 17.678], [0.673, 9.028, 14.771], [8.504, 5.528, 19.076], [5.462, 5.627, 14.114], [7.342, 8.892, 15.931], [9.108, 2.496, 15.008], [4.871, 6.776, 12.424], [6.769, 3.754, 13.694], [10.392, 0.137, 14.79], [2.132, 4.788, 14.207], [2.69, 7.088, 16.121], [8.248, 0.281, 15.44], [3.564, 6.475, 14.784], [8.113, 3.989, 14.813], [0.262, 1.912, 14.708], [5.493, 3.586, 17.868], [6.517, 1.625, 15.924], [9.152, 5.262, 14.271], [1.508, 8.717, 13.276], [5.391, 2.225, 14.026]]}, "structure_after_r2SCAN": {"cell_angstrom": [10.5, 10.5, 29.0], "elements": "Si O Si Si Si O O O O Si O O Si O O O O O Si O O Si O O Si Si O Si O Si O O O O Si O O Si O Si O O O Si Si O Si Si Si O Si O O O Si O O O O O O O O Si O O O O O Si O O Hf O Hf O O O O O O Hf O O O Hf Hf O Hf O O Hf Hf Hf O O Hf O Hf O O Hf Hf Hf O Hf O O O Hf O O Hf Hf Hf O O O O O O Hf O O Hf O O O O O O O O O O Hf O O Hf Hf O O O O O Al O Y O O O O O Y Al Y O Al Al O O O O Y", "tags": "00001001110001000001110011011001110110111000011011000011100110111100100022121212221221212222211121112112212222112212212112211122222111111211111111111111111111111111", "positions_angstrom": [[8.664, 9.329, 6.392], [10.185, 8.838, 6.331], [7.684, 6.596, 6.245], [7.259, 2.282, 8.671], [7.767, 8.626, 11.76], [2.057, 10.131, 6.313], [5.978, 1.662, 7.877], [2.412, 5.939, 11.515], [4.86, 5.156, 10.59], [2.763, 2.368, 9.256], [9.453, 3.037, 5.398], [3.985, 9.291, 7.788], [4.941, 5.082, 6.418], [10.006, 10.069, 9.659], [10.035, 4.465, 7.647], [1.264, 8.725, 8.376], [8.048, 9.364, 7.912], [1.68, 3.224, 8.444], [7.469, 8.053, 8.711], [5.439, 1.016, 12.202], [3.611, 7.388, 9.788], [2.208, 9.821, 12.336], [6.226, 5.941, 5.902], [8.746, 0.332, 5.781], [5.208, 4.289, 9.302], [3.939, 6.406, 11.059], [8.416, 2.32, 7.555], [9.112, 0.533, 10.609], [4.192, 3.055, 9.372], [5.539, 1.998, 6.331], [4.389, 0.881, 6.061], [0.184, 6.107, 12.627], [0.373, 7.631, 10.531], [7.905, 1.326, 9.858], [3.386, 0.126, 7.102], [2.146, 2.316, 10.762], [0.461, 5.042, 10.077], [2.026, 5.938, 6.265], [8.609, 10.038, 11.813], [5.114, 10.002, 11.8], [6.732, 3.693, 9.279], [6.88, 1.986, 5.408], [7.811, 8.13, 5.643], [4.512, 8.522, 9.089], [0.859, 4.606, 8.561], [10.139, 1.589, 11.271], [1.07, 1.98, 11.918], [1.22, 8.806, 6.755], [0.848, 6.222, 11.135], [3.67, 4.095, 13.884], [9.922, 4.499, 6.018], [8.8, 5.603, 5.623], [1.813, 5.718, 7.866], [5.887, 7.891, 8.57], [9.387, 6.682, 13.565], [0.647, 3.02, 13.106], [6.34, 9.064, 12.329], [4.932, 5.23, 8.021], [3.539, 5.602, 5.8], [1.896, 9.742, 10.734], [1.838, 0.848, 12.794], [0.9, 5.006, 5.502], [4.888, 9.662, 10.218], [0.748, 9.047, 9.838], [7.863, 8.105, 10.241], [8.278, 7.348, 12.588], [4.967, 3.49, 6.107], [1.839, 7.519, 6.012], [3.763, 9.574, 12.605], [8.409, 1.913, 5.984], [7.998, 6.759, 7.859], [3.024, 1.074, 8.346], [5.249, 5.52, 21.806], [6.361, 3.77, 21.515], [3.769, 10.608, 19.245], [9.082, 0.268, 21.318], [4.989, 10.666, 17.653], [6.692, 2.021, 23.329], [9.773, 7.829, 14.596], [3.883, 2.018, 23.281], [9.081, 3.763, 21.313], [2.585, 0.267, 22.904], [2.584, 5.698, 19.167], [1.113, 0.267, 21.512], [6.363, 0.272, 21.516], [1.158, 9.137, 18.031], [-0.002, 2.017, 21.794], [5.092, 9.017, 19.656], [-0.001, 9.018, 21.797], [1.441, 9.018, 23.327], [1.44, 2.02, 23.32], [7.837, 3.768, 22.902], [-0.001, 5.516, 21.796], [8.758, 3.681, 19.167], [7.874, 8.825, 18.772], [0.953, 2.442, 15.727], [5.25, 9.022, 21.804], [5.077, 5.515, 19.638], [9.109, 7.282, 19.251], [5.441, 7.241, 17.667], [3.833, 0.27, 21.321], [3.871, 7.333, 19.122], [0.949, 5.284, 18.021], [7.836, 0.27, 22.904], [6.694, 5.519, 23.331], [0.79, 1.996, 17.617], [9.135, 2.018, 23.274], [3.884, 5.519, 23.28], [1.111, 7.268, 21.513], [5.247, 2.021, 21.805], [-0.283, 5.427, 19.722], [7.571, 0.48, 17.393], [2.586, 7.267, 22.905], [2.583, 3.768, 22.904], [8.839, 0.282, 19.104], [9.08, 7.266, 21.314], [3.883, 9.017, 23.277], [1.286, 8.914, 15.932], [1.44, 5.517, 23.326], [-0.322, 1.989, 19.566], [4.705, 2.03, 19.548], [7.839, 7.268, 22.905], [6.693, 9.024, 23.331], [-0.292, 10.693, 17.602], [3.744, 3.942, 19.226], [2.195, 0.559, 18.099], [3.832, 7.268, 21.321], [9.135, 5.516, 23.27], [3.832, 3.768, 21.322], [1.112, 3.769, 21.509], [9.135, 9.013, 23.273], [7.416, 3.593, 17.627], [-0.249, 9.121, 19.692], [0.104, 7.264, 17.953], [2.068, 3.41, 18.314], [6.135, 2.004, 17.705], [-0.41, 3.783, 17.681], [6.361, 7.271, 21.521], [6.283, 5.333, 17.617], [6.298, 9.116, 17.491], [2.537, 8.959, 19.546], [7.591, 1.921, 19.428], [6.683, 5.362, 15.7], [1.319, 5.752, 16.13], [2.815, 7.763, 17.451], [0.258, 9.258, 14.535], [7.856, 5.742, 18.85], [5.074, 5.85, 14.036], [6.762, 9.103, 15.656], [8.631, 2.641, 14.794], [4.743, 6.966, 12.28], [6.42, 4.028, 13.514], [9.925, 0.327, 14.517], [1.756, 4.884, 14.123], [2.184, 7.344, 15.876], [7.736, 0.464, 15.173], [3.125, 6.669, 14.616], [7.733, 4.199, 14.661], [-0.214, 2.1, 14.485], [4.874, 3.822, 17.582], [6.024, 1.843, 15.651], [9.0, 5.313, 14.26], [1.254, 8.874, 13.163], [5.044, 2.465, 13.74]]}, "run_times": ["melt and quench of 2 cells with the learned potential PET-MAD, 64 runs (164 atoms): 1,967 to 5,320 s each on 4 vCPUs (AMD EPYC, Intel Xeon).", "r²SCAN relaxation, 128 runs (164 atoms): 101 to 835 s each on 16 vCPUs (AMD EPYC, Intel Xeon).", "HSE06 single point, 4 runs (164 atoms): 487 to 615 s each on 16 vCPUs (AMD EPYC)."]}